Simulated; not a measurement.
{"formula": "Li3Ho3ZrS8", "space_group": "R-3m", "property": "effective masses", "method": {"name": "r²SCAN without spin–orbit coupling or phonons, as the bare bands' conductivity masses, averaged over each edge's carriers at 300 K", "program": "Our DFT code and BoltzTraP2 26.3.1", "known_error": "We have no test with 4f electrons in the core, and in our tests against HSE06 with spin–orbit coupling, r²SCAN's mean masses were 8% off for the electrons of 12 semiconductors and 13% off for the holes of nine, which were mostly too light."}, "notes": ["A carrier's mass is the harmonic mean over directions.", "The distance to the next band is the least at one k-point, among the states within 0.1 eV of the edge.", "Real 4f levels, which are left out, can lie within the gap, and then take the place of a band edge.", "Coordinates of k are in the reciprocal axes of the conventional cell.", "The remaining notes are on the crystal's structure and ground state.", "Ho is calculated as trivalent, with its 4f electrons held in the core, so their moment and levels are left out. Its PAW file is pslibrary's, regenerated with an added f projector that was set by agreement with VASP.", "The gap in r²SCAN is typically 20 to 30% too narrow, by our tests."], "structure": {"cell": {"a": 7.718, "c": 18.43}, "sites": [["Li", "9d", 0.5, 0, 0.5], ["Ho", "9e", 0.5, 0, 0], ["Zr", "3a", 0, 0, 0], ["S", "6c", 0, 0, 0.2503], ["S", "18h", 0.1588, 0.8412, 0.08]], "relaxed_in": "r²SCAN", "starting_structure": "a calculated one from the Alexandria database"}, "values": {"electron_mass_mₑ": 0.67, "electron_masses_by_direction_mₑ": {"in the ab plane": 0.56, "along c": 1.1}, "electron_density_of_states_mass_mₑ": 0.66, "effective_density_of_conduction_states_at_300_K_per_cm3": 1.4e+19, "conduction_bottom_at": "Γ", "distance_to_the_next_conduction_band_eV": 0.09, "hole_mass_mₑ": 1.0, "hole_masses_by_direction_mₑ": {"in the ab plane": 2.3, "along c": 0.5}, "hole_density_of_states_mass_mₑ": 3.2, "effective_density_of_valence_states_at_300_K_per_cm3": 1.4e+20, "valence_top_at": "near k = (0.11, 0.11, 0)", "distance_to_the_next_valence_band_eV": 0.03}, "ground_state": {"method": "r²SCAN", "program": "our DFT code", "energy_above_hull_meV_per_atom": 0, "magnetic_order_without_4f_moments": "none"}, "run_times": {"this_property": ["Our DFT code, r²SCAN single point with band energies (15 atoms, 3×3×3 k-mesh, bands at 31 k-points): 22 s on 4 vCPUs (Intel Xeon).", "Our DFT code, r²SCAN single point with band energies, 4 runs (15 atoms, 3×3×3 k-mesh): from 11 s (bands at 112 k-points) to 18 s (bands at 320 k-points) on 16 vCPUs (Intel Xeon), summing to 64 s.", "BoltzTraP2, band interpolation and Boltzmann transport (15 atoms, 6 bands, 232 irreducible k-points): 6 s on 4 vCPUs (AMD EPYC).", "Together these used 19 vCPU-minutes."]}}